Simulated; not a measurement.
{"formula": "Y4GeSe3", "space_group": "Cmmm", "property": "orbital make-up of the electronic states", "method": {"name": "r²SCAN, with Löwdin's projections of the states", "program": "our DFT code", "known_error": "In our tests on 61 crystals, our DFT code and VASP agreed within 0.05 eV on a centre and 1 point on a share nine times in ten, but another choice of orbitals often changes a share by 10 to 60% of itself, and typically moves a centre by 0.1 eV, or by 0.3 for an early metal's d and 0.7 for a metal's p."}, "notes": ["Our DFT code projects the states on free atoms' orbitals, made orthogonal by Löwdin's method, and our own script averages over energy, so counts and shares are approximate.", "A shell's centre is the mean energy of the middle 80% of its filled states, over all its element's atoms, and its marks are the means around their 10% and 90% points. Its count includes its share of the bonds, so a formally empty shell has one too.", "Energies are from the Fermi level, and states are counted down to −17 eV. A shell may have gaps between its marks, so its centre is a mean and needn't be a level. Weight in a distant band can pull a mark far out, and the centre too.", "Densities of states are of both spins, and are converged to about 5%, except beside narrow peaks and in dips. Those at the Fermi level are averaged over about 0.1 eV, so beside a steep edge they take in its tail.", "The rest of the states lies in shells that aren't named, such as most elements' outer s, or in no orbital, as between the atoms. Most metals' empty p shells aren't projected on, so their neighbours' counts and shares take in part of that weight.", "The d shell of Y is wide enough to take in part of the neighbours' states, so its weight in the filled states and at the Fermi level can be too high.", "These states are calculated without spin–orbit coupling, which would split Se 4p."], "caution": "The crystal's structure or ground state is in some doubt; see the notes after the results.", "values": {"filled_shells": {"Y 4d": {"electrons_per_atom": 2.1, "centre_eV": null, "lower_mark_eV": null, "upper_mark_eV": -0.5}, "Ge 4s": {"electrons_per_atom": 1.3, "centre_eV": -8.71, "lower_mark_eV": -9.0, "upper_mark_eV": -7.5}, "Ge 4p": {"electrons_per_atom": 3.3, "centre_eV": -2.2, "lower_mark_eV": -3.6, "upper_mark_eV": -1.5}, "Se 4p": {"electrons_per_atom": 4.6, "centre_eV": -4.96, "lower_mark_eV": -6.0, "upper_mark_eV": -4.0}}, "states_at_the_fermi_level_per_eV_per_atom": 0.33, "mean_states_per_eV_per_atom_in_ranges_from_the_fermi_level": {"−1.5 to 0 eV": 0.19, "−0.3 to 0 eV": 0.31, "0 to 0.3 eV": 0.34, "0 to 1.5 eV": 0.55}, "shares_at_the_fermi_level_percent": {"Y 4d": 83, "Se 4p": 8, "Ge 4p": 4, "the rest": 6}, "states_at_the_fermi_level_per_eV_per_atom_of_its_element": {"Y 4d": 0.55, "Ge 4s": 0.003, "Ge 4p": 0.1, "Se 4p": 0.066}}, "structure": {"cell": {"a": 8.223, "b": 11.611, "c": 4.102}, "sites": [["Y", "4g", 0.2617, 0, 0], ["Y", "4j", 0, 0.2573, 0.5], ["Ge", "2c", 0.5, 0, 0.5], ["Se", "2d", 0, 0, 0.5], ["Se", "4e", 0.25, 0.25, 0]], "relaxed_in": "r²SCAN", "starting_structure": "a calculated one from the Alexandria database"}, "ground_state": {"method": "r²SCAN", "program": "our DFT code", "energy_above_hull_meV_per_atom": 7, "magnetic_order": "none"}, "notes_on_the_results": {"notes": ["Part of Y 4d lies far down, among the s bands, which pull its lower mark down to −9.7 eV, and can pull its centre too, which comes out at −3.55 eV, so neither is given as a value.", "Within 1.5 eV of the Fermi level the density of states, per eV and atom and averaged over about 0.1 eV, is highest (0.85) at the upper end of that range. Within 1.5 eV of the Fermi level it is lowest (0.078) at −1.15 eV.", "The remaining notes are on the crystal's structure and ground state.", "The crystal lies 7 meV per atom above another structure of this formula, one from Alexandria in space group I4/mmm."]}, "run_times": {"this_property": ["Our DFT code, r²SCAN single point with density of states (8 atoms, 324 k-points, 1,600-point k-mesh for the density of states): 22 s on 16 vCPUs (AMD EPYC)."]}}